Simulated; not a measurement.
{"formula": "ScNbRh2Bi2", "space_group": "Pmn2_1", "property": "Bader charges", "method": {"name": "r²SCAN, with Bader's analysis of the density", "program": "our DFT code", "known_error": "In our tests on over 100 crystals, our DFT code's and VASP's mean charges of an element differed by 0.01 e in the median, and by about 0.3 e at most, in perchlorates, where our DFT code's match a calculation with all the electrons."}, "notes": ["Sites are numbered by element in the order of the structure's list, and are given only where an element's atoms differ by 0.05 e or more.", "A Bader charge is not an oxidation state: in a salt it's usually smaller, and in an alloy it also counts how the atoms share the space.", "Our own script averages the atoms' charges, and gives any maximum of the density on a bond between two like atoms of a non-metal or metalloid to those atoms.", "The values leave out spin–orbit coupling."], "caution": "The crystal's structure or ground state is in some doubt; see the notes after the results.", "structure": {"cell": {"a": 4.485, "b": 8.958, "c": 6.336}, "sites": [["Sc", "2a", 0, 0.1241, 0], ["Nb", "2a", 0, 0.6238, 0.0224], ["Rh", "2a", 0, 0.3874, 0.28], ["Rh", "2a", 0, 0.8593, 0.2446], ["Bi", "2a", 0, 0.12, 0.4971], ["Bi", "2a", 0, 0.6309, 0.5289]], "relaxed_in": "r²SCAN", "starting_structure": "a calculated one from the Open Quantum Materials Database"}, "values": {"mean_charges_e": {"Sc": 1.57, "Nb": 1.29, "Rh": -1.2, "Bi": -0.22}, "charges_of_unlike_sites_e": {"Rh1": -1.15, "Rh2": -1.26, "Bi1": -0.3, "Bi2": -0.15}, "mean_basin_volumes_Å3": {"Sc": 11.9, "Nb": 16.2, "Rh": 22.2, "Bi": 27.4}}, "ground_state": {"method": "r²SCAN", "program": "our DFT code", "energy_above_hull_meV_per_atom": 0, "magnetic_order": "none"}, "notes_on_the_results": {"notes": ["The remaining notes are on the crystal's structure and ground state.", "Spin–orbit coupling narrows the gap in r²SCAN little, if at all. In our tests on such compounds of Pb, Bi or Po, that gap was typically 20 to 30% narrower than HSE06's, which may itself be too wide."]}, "run_times": {"this_property": ["Our DFT code, r²SCAN single point with Bader charges (12 atoms, 144 k-points): 61 s on 4 vCPUs (AMD EPYC)."]}}